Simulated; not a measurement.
{"formula": "Sc3RuRh2Al3", "space_group": "P-62m", "property": "electric field gradients and quadrupole couplings", "method": {"name": "r²SCAN", "program": "dft", "known_error": "In our tests on 74 crystals, 83 quadrupole couplings of various elements lay typically 10% from the measured ones, and within 25% four times in five, though small ones can be far off."}, "notes": ["The gradients are for atoms at rest. Vzz is the tensor's principal value of largest size. A coupling is the size of eQVzz/h, for the isotope's tabulated quadrupole moment Q (Stone, IAEA, INDC(NDS)-0833, 2021)."], "caution": "Some of these results are doubtful; see the notes after them.", "values": {"sites": {"Sc": {"Vzz_1e21_V_per_m2": 1.04, "asymmetry": 0.63, "isotope": "45Sc", "quadrupole_coupling_size_MHz": 5.55, "highest_NQR_line_MHz": 1.14}, "Ru": {"Vzz_1e21_V_per_m2": 8.73, "asymmetry": 0.0, "isotope": "101Ru", "quadrupole_coupling_size_MHz": 97.1, "highest_NQR_line_MHz": 29.1}, "Rh": {"Vzz_1e21_V_per_m2": 8.54, "asymmetry": 0.0}, "Al": {"Vzz_1e21_V_per_m2": -1.46, "asymmetry": 0.59, "Vzz_axis": "at right angles to c", "isotope": "27Al", "quadrupole_coupling_size_MHz": 5.17, "highest_NQR_line_MHz": 1.46}}}, "structure": {"cell": {"a": 7.272, "c": 3.286}, "sites": [["Sc", "3f", 0.396, 0, 0], ["Ru", "1a", 0, 0, 0], ["Rh", "2d", "1/3", "2/3", 0.5], ["Al", "3g", 0.7316, 0, 0.5]], "relaxed_in": "r²SCAN", "starting_structure": "a calculated one from the Alexandria database"}, "ground_state": {"method": "r²SCAN", "program": "dft", "energy_above_hull_meV_per_atom": 86, "magnetic_order": "none"}, "notes_on_the_results": {"notes": ["By Löwdin's projections, Al's p orbital along the axis of Vzz holds 0.81 electrons, and the two across it 0.77 each on average. These counts move charge from anions to cations, so they compare only between sites with like neighbours, and to about 0.03 electron. In our tests an imbalance of under 0.2 electron followed the gradient poorly.", "At Sc, Ru and Rh, a coarser mesh of k-points may change the gradient by up to a quarter, or by 0.04 × 10²¹ V/m² where it is small."]}, "run_times": {"this_property": ["r²SCAN single point with electric field gradients (9 atoms, 3,600 k-points): 27 s on 16 vCPUs (Intel Xeon).", "r²SCAN single point with electric field gradients (9 atoms, 1,539 k-points): 41 s on 4 vCPUs (Intel Xeon).", "r²SCAN single point (9 atoms, 735 k-points): 14 s on 4 vCPUs (AMD EPYC).", "Together these used 11 vCPU-minutes."]}}